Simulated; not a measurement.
{"formula": "BaAg2AlF8", "space_group": "P-1", "property": "effective masses", "method": {"name": "r²SCAN without spin–orbit coupling or phonons, as the bare bands' conductivity masses, averaged over each edge's carriers at 300 K", "program": "The DFT code and BoltzTraP2 26.3.1"}, "notes": ["A carrier's mass is the harmonic mean over directions.", "The distance to the next band is the least at one k-point, among the states within 0.1 eV of the edge.", "A density-of-states mass is that of one band with both spins which would hold as many carriers.", "The moments are held in their order, which a real crystal may have lost at 300 K. Another order, even of nearly the same energy, can halve or double a heavy mass.", "Coordinates of k are in the reciprocal axes of the conventional cell.", "The remaining notes are on the crystal's structure and ground state.", "r²SCAN can choose the wrong magnetic order, or give one to a crystal that really has none."], "caution": "Some of these results are doubtful; see the notes after them.", "structure": {"cell": {"a": 5.182, "b": 4.951, "c": 6.883, "alpha": 67.01, "beta": 85.43, "gamma": 82.66}, "sites": [["Ag", "2i", 0.4694, 0.4075, 0.2859], ["Ba", "1a", 0, 0, 0], ["Al", "1b", 0, 0, 0.5], ["F", "2i", 0.0137, 0.6785, 0.7491], ["F", "2i", 0.2252, 0.7964, 0.3793], ["F", "2i", 0.2648, 0.1222, 0.5876], ["F", "2i", 0.4591, 0.2509, 1.0147]], "relaxed_in": "r²SCAN", "starting_structure": "a calculated one from the Alexandria database"}, "values": {"electron_mass_mₑ": 7.7, "electron_masses_by_direction_mₑ": {"at 7° from c": 3.6, "at 2° from the normal to the ac plane": 11, "at 3° from a": 46}, "electron_density_of_states_mass_mₑ": 5.3, "effective_density_of_conduction_states_at_300_K_per_cm3": 3.1e+20, "conduction_bottom_at": "zone-boundary point k = (0.5, 0.5, 0)", "distance_to_the_next_conduction_band_of_its_spin_eV": 3.8, "distance_to_the_conduction_bottom_of_the_other_spin_eV": 3.5, "hole_mass_mₑ": 8.0, "hole_masses_by_direction_mₑ": {"at 8° from the normal to the ac plane": 4.9, "at 4° from [10−1]": 10, "at 21° from [101]": 13}, "hole_density_of_states_mass_mₑ": 6.7, "effective_density_of_valence_states_at_300_K_per_cm3": 4.4e+20, "valence_top_at": "near k = (0.43, 0.05, −0.18)", "distance_to_the_next_valence_band_of_its_spin_eV": 0.44, "distance_to_the_valence_top_of_the_other_spin_eV": 0.37}, "ground_state": {"method": "r²SCAN", "program": "dft", "energy_above_hull_meV_per_atom": 70, "magnetic_order": "ferromagnetic", "kind_of_order_is_decided_in_this_method": false}, "notes_on_the_results": {"notes": ["The gap of these bands, 0.30 eV, is well under HSE06's, 0.92, so their edges may be other states than the real ones, or have other shapes.", "The remaining notes are on the crystal's structure and ground state.", "The crystal's relaxation moved far from the starting structure.", "The magnetic order is undecided, since the lowest states are too close to rank with confidence.", "In r²SCAN, a gap as narrow as this crystal's is often half the real one, or less."], "on_the_method": {"known_error": "We have no test on magnets or on bands as narrow as its electrons' and holes', whose masses depend strongly on the functional, and whose real carriers often hop as small polarons."}}, "run_times": {"this_property": ["r²SCAN single point with band energies, 5 runs (12 atoms, 360 k-points, spin-polarised): from 22 s (bands at 1 k-point) to 30 s (bands at 320 k-points) on 16 vCPUs (AMD EPYC), summing to 2.3 min.", "BoltzTraP2, band interpolation and Boltzmann transport (12 atoms, 3 bands, 449 irreducible k-points): 4 s on 4 vCPUs (AMD EPYC).", "Together these used 37 vCPU-minutes."]}}